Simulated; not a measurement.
{"formula": "CaMnO3", "space_group": "R-3", "property": "Bader charges", "method": {"name": "r²SCAN+U (U = 1.7 eV on Mn), with Bader's analysis of the density", "program": "our DFT code", "known_error": "In our tests on over 100 crystals, our DFT code's and VASP's mean charges of an element differed by 0.01 e in the median, and by about 0.3 e at most, in perchlorates, where our DFT code's match a calculation with all the electrons."}, "notes": ["A Bader charge is not an oxidation state: in a salt it's usually smaller, and in an alloy it also counts how the atoms share the space.", "Our own script averages the atoms' charges, and gives any maximum of the density on a bond between two like atoms of a non-metal or metalloid to those atoms.", "The remaining notes are on the crystal's structure and ground state.", "In our tests on oxides, the gap in r²SCAN with a U missed measured ones by 0.5 eV on average, and was about as often too wide as too narrow.", "r²SCAN+U can choose the wrong magnetic order, or give one to a crystal that really has none."], "caution": "The crystal's structure or ground state is in some doubt; see the notes after the results.", "structure": {"cell": {"a": 5.159, "c": 15.006}, "sites": [["Ca", "6c", 0, 0, 0.1341], ["Mn", "6c", 0, 0, 0.3381], ["O", "18f", 0.0115, 0.3972, 0.9286]], "relaxed_in": "r²SCAN+U (U = 1.7 eV on Mn)", "starting_structure": "a calculated one from the Open Quantum Materials Database"}, "values": {"mean_charges_e": {"Ca": 1.58, "Mn": 2.0, "O": -1.19}, "mean_basin_volumes_Å3": {"Ca": 11.5, "Mn": 6.9, "O": 13.1}}, "ground_state": {"method": "r²SCAN+U", "program": "our DFT code", "energy_above_hull_meV_per_atom": 52, "magnetic_order": "antiferromagnetic"}, "notes_on_the_results": {"notes": ["The remaining notes are on the crystal's structure and ground state.", "Another structure of this formula, one from the Materials Project in space group Pnma, lies 40 meV per atom below the crystal."]}, "run_times": {"this_property": ["Our DFT code, r²SCAN+U single point with Bader charges (10 atoms, 7×7×7 k-mesh, spin-polarised): 61 s on 4 vCPUs (Intel Xeon)."]}}